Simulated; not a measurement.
{"material": "amorphous Ca₀.₈Hf₀.₂O₁.₂ on SiGe₃", "family": "amorphous insulators on silicon, germanium and other cubic channels", "design": {"channel": "SiGe3", "host": "Ca", "guest": "Hf", "share": 0.2, "nitrogen": 0}, "what": "band alignment of amorphous Ca₀.₈Hf₀.₂O₁.₂ and SiGe₃(001), as the mean of 9 stacks", "method": "A stack is periodic, with two abrupt interfaces on SiGe₃(001), and has no native oxide, interlayer or hydrogen. No fixed charge is added. The insulator has just enough extra anions to take the electrons of the faces' cut bonds. The channel is an unstrained, ordered cell of eight atoms, and not a random alloy. The insulator was melted and quenched between the faces by the learned potential PET-MAD, with every mass set to 25 u, under restraints that keep the channel whole, its back bonds free of anions, the anions apart and the film unpolarised. Then r²SCAN relaxed it for up to about eight steps at one k-point, with the channel's inner planes held, and lined up the two sides by the potentials at their atoms. The insulator's edges are medians over 6 cells of the glass alone, which PET-MAD quenched and r²SCAN relaxed. They are from PBE0 with 1/ε∞ of exact exchange, in one snapshot of PET-MAD's zero-point and 300 K vibrations. The channel's edges are HSE06's at r²SCAN's lattice, with the valence edge raised as spin–orbit coupling raises r²SCAN's. The code is our DFT code, but for the channel's lattice and spin–orbit shift and the glass's ε∞, which are VASP's. VASP is version 6.6.1, in our patched build r9 for the channel, and our patched build r10 for the permittivity. Stacks and cells of the glass are tested by their structures, with limits of our own, and those that fail are left out of the means. A stack fails if no chain of bonds leads through its insulator, if it holds a molecule of N₂, or if it partly crystallised. A cell of the glass fails for either of the last two reasons, and also counts as partly crystallised if neighbouring cations' bond-order vectors q₆ overlap by over 0.5 on average. One with a bond between two anions is also run in r²SCAN on 2×2×2 k-points, and fails unless it has a gap of at least 0.5 eV there. Any that fail several tests are counted under only one. The method's own check against measurements was made without these tests. PET-MAD gives forces in two ways, as the gradient of its energy and by a quicker direct prediction, which needn't agree with it. The glass alone was quenched with the gradient. The stacks, and the glasses in the method's own check against measurements, were quenched with the direct forces. On average, the middles of the stacks' films are 91% as dense as the glass. The optical permittivity is from r²SCAN in VASP.", "check_against_measurements": {"summary": "This method failed its check, against internal photoemission from one group on 12 channels and photoemission from seven groups on silicon. Between channels, a change in the insulator's conduction edge over the channel's valence edge was 0.68 eV off (root mean square), where 0.5 was allowed and predicting no change gives 0.70. A change of insulator was 0.69 eV off for electrons, against 0.64, and 0.87 for holes, against 0.92. Without silica, both were about twice as far off as predicting no change. Against internal photoemission, the conduction edges of insulators other than silica lay 0.5 eV too low on silicon, on average, and 0.5 eV too high on germanium. Barriers for holes were 0.7 eV too high on average, and Al₂O₃'s and HfO₂'s on silicon 0.9 to 2.3 eV too high. Nine of the alloy channels weren't compared, SiGe among them. The channel's gap, which the barrier for electrons subtracts, is unchecked, as are the density, the permittivity and the bonds.", "properties": {}}, "caveats": ["The potential feels no long-range field, and it sets where the ions near the interface end up, and so the interface's dipole. Melting eight pairs again in r²SCAN moved their mean barriers by up to 0.7 eV, and the standard errors leave that out.", "A stack has a gap if r²SCAN gives it over 0.3 eV at its one k-point. The others are averaged in, and the mean is unsound if they are the majority.", "By our own rule, a cell is partly crystallised if its cations' strongest Bragg peak is over half a perfect crystal's. Glassy ones have 0.15 to 0.4 of it, and some lie between.", "The hybrid's gaps of these glasses can miss those of real films by about 2 eV either way. Silica's is 9.9 eV against a measured 8.9 (Afanas'ev and Stesmans, 2000)."], "percent_of_stacks_with_a_gap": 100.0, "channel_gap_ev": 0.817, "values": {"electron_barrier_ev": 2.203, "hole_barrier_ev": 2.432, "insulator_gap_ev": 5.452, "density_g_cm3": 4.289, "optical_permittivity": 3.365}, "standard_errors_of_sampling": {"electron_barrier_ev": 0.161, "hole_barrier_ev": 0.153, "insulator_gap_ev": 0.125, "density_g_cm3": 0.022, "optical_permittivity": 0.014}, "standard_deviation_between_stacks_ev": 0.411, "with_the_glass_edges_from": {"r2scan": {"electron_barrier_ev": 1.595, "hole_barrier_ev": 1.203}, "hse06": {"electron_barrier_ev": 1.859, "hole_barrier_ev": 1.897}, "dielectric_dependent_pbe0_at_rest": {"electron_barrier_ev": 2.324, "hole_barrier_ev": 2.564}}, "tests_of_the_structures": {"stacks": {"calculated": 10, "passed": 9, "partly_crystallised": 1}, "cells_of_the_glass": {"calculated": 6, "passed": 6}}, "definitions": "The barrier for holes is the channel's valence edge less the insulator's, and that for electrons is the insulator's conduction edge less the channel's. By our own rule, the glass's valence edge passes over one filled level for every 20 anions, which in oxides usually puts it 0.2 to 0.7 eV under the highest, and with nitrogen can put it further. Its conduction edge passes over up to as many empty levels that are spread over fewer than ten atoms.", "run_times": ["r²SCAN and HSE06 on the channel's crystal in our DFT code (8 atoms): 227 s on 16 vCPUs (AMD EPYC).", "melt and quench of the insulator on the channel with PET-MAD, 10 runs (236 atoms): 836 to 1,448 s each on 16 vCPUs (AMD EPYC, Intel Xeon).", "r²SCAN relaxation of the stack in our DFT code, 10 runs (236 atoms): 307 to 1,165 s each on 16 vCPUs (AMD EPYC, Intel Xeon).", "melt, quench and vibrations of the glass with PET-MAD, on its energy's gradient, 6 runs (110 atoms): 3,279 to 3,488 s each on 4 vCPUs (AMD EPYC).", "r²SCAN relaxation of the glass in our DFT code, 6 runs (110 atoms): 111 to 725 s each on 16 vCPUs (AMD EPYC).", "levels of the glass in our DFT code, once with HSE06 and twice with dielectric-dependent PBE0, 6 runs (110 atoms): 353 to 1,319 s each on 16 vCPUs (AMD EPYC, Intel Xeon)."]}